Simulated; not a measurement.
{"formula": "Ag6Au5Sb", "space_group": "C2/m", "property": "Mössbauer parameters", "of": {"nucleus": "197Au"}, "method": {"name": "r²SCAN", "program": "dft", "known_error": "Those of linear gold(I) were 11 to 38% too small, and those of square-planar gold(III) up to 1.9 mm/s off, most of all where the measured one is near zero."}, "notes": ["Spin–orbit coupling is left out, which can move the gradients at and beside Au and Sb. In our tests it moved some heavy elements' by next to nothing, and Bi's in Bi₂Se₃ by over half."], "caution": "Some of these results are doubtful; see the notes after them.", "structure": {"cell": {"a": 5.119, "b": 8.829, "c": 9.713, "beta": 99.91}, "sites": [["Ag", "4i", 0.2483, 0, 0.7558], ["Ag", "8j", 0.2467, 0.1681, 0.2444], ["Au", "2a", 0, 0, 0], ["Au", "4g", 0, 0.3331, 0], ["Au", "4h", 0, 0.1668, 0.5], ["Sb", "2d", 0, 0.5, 0.5]], "relaxed_in": "r²SCAN", "starting_structure": "a calculated one from the Alexandria database"}, "values": {"sites": {"Au1": {"isomer_shift_mm_per_s": null, "quadrupole_splitting_mm_per_s": 0.38}, "Au2": {"isomer_shift_mm_per_s": null, "quadrupole_splitting_mm_per_s": 0.43, "Vzz_1e21_V_per_m2": 4.01, "asymmetry": 0.05, "Vzz_axis": "at 38° to its shortest bond (to Ag)"}, "Au3": {"isomer_shift_mm_per_s": null, "quadrupole_splitting_mm_per_s": 0.14}}}, "ground_state": {"method": "r²SCAN", "program": "dft", "energy_above_hull_meV_per_atom": 64, "magnetic_order": "none"}, "notes_on_the_results": {"notes": ["The parameters are for atoms at rest. Velocities are for the γ ray of 77.3 keV. The splitting has the sign of eQVzz, for the ground level's tabulated quadrupole moment Q of +547 mb (Stone, IAEA, INDC(NDS)-0833, 2021). A site's number counts its element's sites in the structure's order.", "At Au1 the isomer shift comes out as −0.03 mm/s.", "At Au1, a coarser mesh of k-points changes the quadrupole splitting by 0.11 mm/s.", "So its gradient, in 10²¹ V/m², isn't given as a value: Vzz = +3.58 at 38° to its shortest bond (to Ag) and η = 0.03.", "At Au2 the isomer shift comes out as −0.03 mm/s.", "At Au2, a coarser mesh of k-points changes the quadrupole splitting by 0.08 mm/s.", "At Au3 the isomer shift comes out as +1.16 mm/s.", "At Au3, a coarser mesh of k-points changes the quadrupole splitting by 0.11 mm/s.", "So its gradient, in 10²¹ V/m², isn't given as a value: Vzz = +1.36 at 90° to its shortest bond (to Sb) and η = 0.12.", "By Löwdin's projections in the DFT code, Au1's d orbitals hold 9.79 electrons, and dxy + dx²−y² − (dxz + dyz)/2 − dz² is 0.00, with z along the axis of Vzz; Au2's d orbitals hold 9.79 electrons, and dxy + dx²−y² − (dxz + dyz)/2 − dz² is 0.00, with z along the axis of Vzz; Au3's d orbitals hold 9.75 electrons, and dxy + dx²−y² − (dxz + dyz)/2 − dz² is −0.05, with z along the axis of Vzz. These counts move charge from anions to cations, so they compare only between sites with like neighbours, and to about 0.03 electron. A positive imbalance makes Vzz more positive, but uneven p orbitals, which aren't counted, often outweigh it.", "The isomer shift is against a source in Pt, from the density at the nucleus by a straight line that is fitted to the measured shifts of 12 sites. It misses those by nearly a fifth of their range, so the shift isn't given as a value."]}, "run_times": {"this_property": ["r²SCAN single point with electric field gradients (12 atoms, 1,014 k-points): 58 s on 16 vCPUs (Intel Xeon).", "r²SCAN single point with electric field gradients on a coarser k-mesh as a check (12 atoms, 432 k-points): 61 s on 4 vCPUs (Intel Xeon).", "r²SCAN single point (12 atoms, 432 k-points): 18 s on 16 vCPUs (AMD EPYC).", "Together these used 24 vCPU-minutes."]}}